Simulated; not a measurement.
{"formula": "BaNd2CoS5", "space_group": "I4/mcm", "property": "orbital make-up of the electronic states", "method": {"name": "r²SCAN, with Löwdin's projections of the states", "program": "our DFT code", "known_error": "In our tests on 61 crystals, our DFT code and VASP agreed within 0.05 eV on a centre and 1 point on a share nine times in ten, but another choice of orbitals often changes a share by 10 to 60% of itself, and typically moves a centre by 0.1 eV, or by 0.3 for an early metal's d and 0.7 for a metal's p."}, "notes": ["Our DFT code projects the states on free atoms' orbitals, made orthogonal by Löwdin's method, and our own script averages over energy, so counts and shares are approximate.", "A shell's centre is the mean energy of the middle 80% of its filled states, over all its element's atoms, and its marks are the means around their 10% and 90% points. Its count includes its share of the bonds, so a formally empty shell has one too.", "Energies are from the valence-band top, and states are counted down to −12 eV, or −17 for Ba 5p, Nd 5d and S 3p. A shell may have gaps between its marks, so its centre is a mean and needn't be a level. Weight in a distant band can pull a mark far out, and the centre too.", "The shares of the highest filled and the lowest empty state are means over any states that are degenerate with them. Those within 0.3 eV can differ, since a flatter band nearby can outweigh that state.", "The rest of the states lies in shells that aren't named, such as most elements' outer s, or in no orbital, as between the atoms. Most metals' empty p shells aren't projected on, so their neighbours' counts and shares take in part of that weight.", "The empty d shell of Ba is projected on for the shares, and not for the counts.", "The d shells of Ba and Nd are wide enough to take in part of the neighbours' states, so their weight in the filled states can be too high.", "These states are calculated without spin–orbit coupling, which would split Ba 5p.", "The remaining notes are on the crystal's structure and ground state.", "Nd is calculated as trivalent, with its 4f electrons held in the core, so their moment and levels are left out. Its PAW file is pslibrary's, regenerated with an added f projector that was set by agreement with VASP.", "r²SCAN can choose the wrong magnetic order, or give one to a crystal that really has none."], "caution": "The crystal's structure or ground state is in some doubt; see the notes after the results.", "values": {"filled_shells": {"Ba 5p": {"electrons_per_atom": 6.0, "centre_eV": -12.6, "lower_mark_eV": -13.2, "upper_mark_eV": -11.8}, "Nd 5d": {"electrons_per_atom": 1.9, "centre_eV": null, "lower_mark_eV": null, "upper_mark_eV": -1.1}, "Co 3d": {"electrons_per_atom": 7.4, "centre_eV": -2.44, "lower_mark_eV": -4.4, "upper_mark_eV": -0.3}, "S 3p": {"electrons_per_atom": 4.9, "centre_eV": -2.48, "lower_mark_eV": -4.2, "upper_mark_eV": -0.8}}, "shares_within_0.3_eV_of_the_valence_band_top_percent": {"S 3p": 51, "Co 3d": 42, "Nd 5d": 4, "Ba 5d": 1, "the rest": 2}, "shares_within_0.3_eV_of_the_conduction_band_bottom_percent": {"Co 3d": 64, "Nd 5d": 18, "S 3p": 10, "Ba 5d": 3, "the rest": 5}, "shares_of_the_highest_filled_state_percent": {"S 3p": 63, "Co 3d": 30, "Nd 5d": 4, "Ba 5d": 2, "the rest": 1}, "shares_of_the_lowest_empty_state_percent": {"Co 3d": 63, "Nd 5d": 24, "S 3p": 6, "the rest": 6}}, "structure": {"cell": {"a": 7.869, "c": 13.562}, "sites": [["Ba", "4a", 0, 0, 0.25], ["Nd", "8h", 0.163, 0.663, 0], ["Co", "4b", 0, 0.5, 0.25], ["S", "4c", 0, 0, 0], ["S", "16l", 0.1464, 0.6464, 0.3647]], "relaxed_in": "r²SCAN", "starting_structure": "a measured one from the Crystallography Open Database"}, "ground_state": {"method": "r²SCAN", "program": "our DFT code", "energy_above_hull_meV_per_atom": 5, "magnetic_order_without_4f_moments": "antiferromagnetic"}, "notes_on_the_results": {"notes": ["Part of Nd 5d lies far down, among the s bands, which pull its lower mark down to −11.7 eV, and can pull its centre too, which comes out at −3.67 eV, so neither is given as a value.", "The highest energy at which Ba 5p holds most of the states is −12.64 eV, with no empty range between that and the next filled states.", "The remaining notes are on the crystal's structure and ground state.", "Without a U, the gap in r²SCAN of a compound with moments on an open d shell can be several times too narrow."]}, "run_times": {"this_property": ["Our DFT code, r²SCAN single point with density of states, 2 runs (18 atoms, 4×4×4 k-mesh, 8×8×8 k-mesh for the density of states, spin-polarised): 93 to 96 s each on 16 vCPUs (AMD EPYC).", "Of these, the runs added for the analysis of the shells (methods run: r²SCAN) used 26 vCPU-minutes.", "Of these, the runs added for the analysis of the band edges (methods run: r²SCAN) used 25 vCPU-minutes.", "A calculation may also rest on runs that weren't added for it."]}}